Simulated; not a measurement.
{"formula": "C16H16N2O2", "space_group": "P-1", "property": "electric field gradients and quadrupole couplings", "method": {"name": "r²SCAN+rVV10", "program": "dft", "known_error": "In our tests on 74 crystals, 83 quadrupole couplings of various elements lay typically 10% from the measured ones, and within 25% four times in five, though small ones can be far off."}, "notes": ["The gradients are for atoms at rest. Vzz is the tensor's principal value of largest size. A coupling is the size of eQVzz/h, for the isotope's tabulated quadrupole moment Q (Stone, IAEA, INDC(NDS)-0833, 2021). A site's number counts its element's sites in the structure's order.", "Our tests had no ²H, and no ¹⁴N in a molecule. Where water or a CH₃, NH₃ or NH₄ group turns, a measured coupling is an average, and can be far smaller.", "The remaining notes are on the crystal's structure and ground state.", "In a crystal of molecules, the gap in r²SCAN+rVV10 was typically 35 to 45% narrower than by G₀W₀ in our tests."], "values": {"sites": {"C1": {"Vzz_1e21_V_per_m2": 2.12, "asymmetry": 0.28}, "C2": {"Vzz_1e21_V_per_m2": -3.67, "asymmetry": 0.02}, "C3": {"Vzz_1e21_V_per_m2": 3.36, "asymmetry": 0.04}, "C4": {"Vzz_1e21_V_per_m2": 3.44, "asymmetry": 0.22}, "C5": {"Vzz_1e21_V_per_m2": 4.63, "asymmetry": 0.11}, "C6": {"Vzz_1e21_V_per_m2": 2.12, "asymmetry": 0.36}, "C7": {"Vzz_1e21_V_per_m2": 3.23, "asymmetry": 0.1}, "C8": {"Vzz_1e21_V_per_m2": 2.24, "asymmetry": 0.36}, "C9": {"Vzz_1e21_V_per_m2": 2.11, "asymmetry": 0.37}, "C10": {"Vzz_1e21_V_per_m2": 3.2, "asymmetry": 0.08}, "C11": {"Vzz_1e21_V_per_m2": 3.34, "asymmetry": 0.07}, "C12": {"Vzz_1e21_V_per_m2": 3.36, "asymmetry": 0.26}, "C13": {"Vzz_1e21_V_per_m2": 2.19, "asymmetry": 0.31}, "C14": {"Vzz_1e21_V_per_m2": 4.59, "asymmetry": 0.05}, "C15": {"Vzz_1e21_V_per_m2": 2.15, "asymmetry": 0.31}, "C16": {"Vzz_1e21_V_per_m2": -3.67, "asymmetry": 0.03}, "H1": {"Vzz_1e21_V_per_m2": 2.77, "asymmetry": 0.07, "isotope": "2H", "quadrupole_coupling_size_MHz": 0.191, "highest_NQR_line_MHz": 0.147}, "H2": {"Vzz_1e21_V_per_m2": 2.66, "asymmetry": 0.04, "isotope": "2H", "quadrupole_coupling_size_MHz": 0.184, "highest_NQR_line_MHz": 0.14}, "H3": {"Vzz_1e21_V_per_m2": 2.9, "asymmetry": 0.09, "isotope": "2H", "quadrupole_coupling_size_MHz": 0.2, "highest_NQR_line_MHz": 0.155}, "H4": {"Vzz_1e21_V_per_m2": 2.81, "asymmetry": 0.05, "isotope": "2H", "quadrupole_coupling_size_MHz": 0.194, "highest_NQR_line_MHz": 0.148}, "H5": {"Vzz_1e21_V_per_m2": 2.71, "asymmetry": 0.08, "isotope": "2H", "quadrupole_coupling_size_MHz": 0.187, "highest_NQR_line_MHz": 0.144}, "H6": {"Vzz_1e21_V_per_m2": 2.82, "asymmetry": 0.09, "isotope": "2H", "quadrupole_coupling_size_MHz": 0.195, "highest_NQR_line_MHz": 0.15}, "H7": {"Vzz_1e21_V_per_m2": 2.63, "asymmetry": 0.05, "isotope": "2H", "quadrupole_coupling_size_MHz": 0.182, "highest_NQR_line_MHz": 0.139}, "H8": {"Vzz_1e21_V_per_m2": 2.86, "asymmetry": 0.07, "isotope": "2H", "quadrupole_coupling_size_MHz": 0.198, "highest_NQR_line_MHz": 0.152}, "H9": {"Vzz_1e21_V_per_m2": 2.59, "asymmetry": 0.09, "isotope": "2H", "quadrupole_coupling_size_MHz": 0.179, "highest_NQR_line_MHz": 0.139}, "H10": {"Vzz_1e21_V_per_m2": 2.66, "asymmetry": 0.07, "isotope": "2H", "quadrupole_coupling_size_MHz": 0.184, "highest_NQR_line_MHz": 0.141}, "H11": {"Vzz_1e21_V_per_m2": 2.8, "asymmetry": 0.09, "isotope": "2H", "quadrupole_coupling_size_MHz": 0.193, "highest_NQR_line_MHz": 0.149}, "H12": {"Vzz_1e21_V_per_m2": 2.84, "asymmetry": 0.04, "isotope": "2H", "quadrupole_coupling_size_MHz": 0.196, "highest_NQR_line_MHz": 0.149}, "H13": {"Vzz_1e21_V_per_m2": 2.86, "asymmetry": 0.07, "isotope": "2H", "quadrupole_coupling_size_MHz": 0.197, "highest_NQR_line_MHz": 0.151}, "H14": {"Vzz_1e21_V_per_m2": 2.83, "asymmetry": 0.04, "isotope": "2H", "quadrupole_coupling_size_MHz": 0.196, "highest_NQR_line_MHz": 0.149}, "H15": {"Vzz_1e21_V_per_m2": 2.72, "asymmetry": 0.09, "isotope": "2H", "quadrupole_coupling_size_MHz": 0.188, "highest_NQR_line_MHz": 0.145}, "H16": {"Vzz_1e21_V_per_m2": 2.87, "asymmetry": 0.08, "isotope": "2H", "quadrupole_coupling_size_MHz": 0.198, "highest_NQR_line_MHz": 0.153}, "O1": {"Vzz_1e21_V_per_m2": 17.0, "asymmetry": 0.65, "isotope": "17O", "quadrupole_coupling_size_MHz": 10.5, "highest_NQR_line_MHz": 2.95}, "O2": {"Vzz_1e21_V_per_m2": 17.0, "asymmetry": 0.67, "isotope": "17O", "quadrupole_coupling_size_MHz": 10.5, "highest_NQR_line_MHz": 2.95}, "N1": {"Vzz_1e21_V_per_m2": -9.8, "asymmetry": 0.19, "Vzz_axis": "at 41° to its shortest bond (to C)", "isotope": "14N", "quadrupole_coupling_size_MHz": 4.84, "highest_NQR_line_MHz": 3.86}, "N2": {"Vzz_1e21_V_per_m2": -9.64, "asymmetry": 0.2, "Vzz_axis": "at 40° to its shortest bond (to C)", "isotope": "14N", "quadrupole_coupling_size_MHz": 4.76, "highest_NQR_line_MHz": 3.81}}}, "structure": {"cell": {"a": 8.327, "b": 9.046, "c": 10.448, "alpha": 111, "beta": 95.53, "gamma": 110.63}, "sites": [["C", "2i", 0.0309, 0.4212, 0.2718], ["C", "2i", 0.0438, 0.7603, 0.7908], ["C", "2i", 0.0618, 0.4933, 0.6525], ["C", "2i", 0.0866, 0.9527, 0.3593], ["C", "2i", 0.2101, 0.2357, 0.1245], ["C", "2i", 0.2087, 0.8846, 0.2995], ["C", "2i", 0.2126, 0.8535, 0.1583], ["C", "2i", 0.2124, 0.8548, 0.7798], ["C", "2i", 0.2294, 0.5851, 0.6398], ["C", "2i", 0.3047, 0.7683, 0.7063], ["C", "2i", 0.3217, 0.8447, 0.3763], ["C", "2i", 0.3155, 0.4873, 0.556], ["C", "2i", 0.326, 0.7867, 0.0968], ["C", "2i", 0.3448, 0.3649, 0.8186], ["C", "2i", 0.4364, 0.778, 0.3164], ["C", "2i", 0.4396, 0.7498, 0.176], ["H", "2i", 0.0022, 0.352, 0.5993], ["H", "2i", 0.0102, 0.989, 0.2946], ["H", "2i", 0.1607, 0.4961, 0.2648], ["H", "2i", 0.1249, 0.8826, 0.097], ["H", "2i", 0.2076, 0.3219, 0.0736], ["H", "2i", 0.2484, 0.1368, 0.0584], ["H", "2i", 0.2428, 0.3452, 0.5035], ["H", "2i", 0.2676, 0.9958, 0.8293], ["H", "2i", 0.3042, 0.3105, 0.2291], ["H", "2i", 0.2601, 0.2582, 0.7173], ["H", "2i", 0.2635, 0.4046, 0.8873], ["H", "2i", 0.3187, 0.8666, 0.4848], ["H", "2i", 0.3298, 0.7632, -0.012], ["H", "2i", 0.4352, 0.8409, 0.698], ["H", "2i", 0.4292, 0.4759, 0.8013], ["H", "2i", 0.522, 0.7496, 0.3798], ["O", "2i", 0.037, 0.1438, 0.1356], ["O", "2i", 0.4505, 0.3106, 0.8914], ["N", "2i", 0.0633, 0.9681, 0.4832], ["N", "2i", 0.4724, 0.5601, 0.542]], "relaxed_in": "r²SCAN+rVV10", "starting_structure": "a measured one from the Crystallography Open Database"}, "ground_state": {"method": "r²SCAN+rVV10", "program": "dft", "energy_above_hull_meV_per_atom": 243, "magnetic_order": "none"}, "notes_on_the_results": {"notes": ["By Löwdin's projections, N1's p orbital along the axis of Vzz holds 1.56 electrons, and the two across it 1.10 each on average; N2's p orbital along the axis of Vzz holds 1.55 electrons, and the two across it 1.10 each on average. These counts move charge from anions to cations, so they compare only between sites with like neighbours, and to about 0.03 electron. In our tests such counts followed large changes of a gradient, but not always those of about 10%.", "The remaining notes are on the crystal's structure and ground state.", "Its volume ends 8% smaller than in the measured structure from which it began. The calculation leaves out thermal and zero-point expansion."]}, "run_times": {"this_property": ["r²SCAN+rVV10 single point with electric field gradients (72 atoms, 60 k-points): 45 s on 16 vCPUs (Intel Xeon).", "r²SCAN+rVV10 single point (72 atoms, 60 k-points): 61 s on 16 vCPUs (Intel Xeon).", "Together these used 28 vCPU-minutes."]}}